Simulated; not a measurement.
{"formula": "HgS", "space_group": "Pm-3n", "property": "spin–orbit splittings at the band edges", "method": {"name": "r²SCAN with spin–orbit coupling", "program": "dft", "known_error": "In our tests on 11 semiconductors with no atom heavier than tellurium, r²SCAN's split-off energies were typically 5% under the measured ones (in Carrier and Wei, arXiv:cond-mat/0403409), while its gaps are usually too narrow, and its spin splittings have had only one test against measurement (Sakano et al., arXiv:1205.3005)."}, "notes": ["The bands, and so the gap, were made self-consistent with spin–orbit coupling, with no atom moved.", "The crystal has an inversion, which with time reversal keeps every level twofold, so no band's spins are split."], "caution": "The crystal's structure or ground state is in some doubt; see the notes after the results.", "structure": {"cell": {"a": 7.26}, "sites": [["Hg", "6c", 0.25, 0, 0.5], ["S", "6d", 0.25, 0.5, 0]], "relaxed_in": "r²SCAN+rVV10", "starting_structure": "a calculated one from the Alexandria database"}, "values": {"r²SCAN_gap_without_the_coupling_eV": 0.13, "r²SCAN_gap_with_the_coupling_eV": 0.11, "valence_top_at": "Γ", "conduction_bottom_at": "Γ", "valence_split_off_energy_eV": 0.027, "valence_spin_splitting_meV": 0, "valence_spin_splitting_coefficient_α_eV_Å": 0, "conduction_spin_splitting_meV": 0, "conduction_spin_splitting_coefficient_α_eV_Å": 0}, "measured": ["Measured on HgS (P3221): band gap 2.0 eV.", "Measured on HgS (trigonal): band gap 2.0 eV (approximate value)."], "ground_state": {"method": "r²SCAN+rVV10", "program": "dft", "energy_above_hull_meV_per_atom": 168, "magnetic_order": "none"}, "notes_on_the_results": {"notes": ["Without the coupling, the valence edge at Γ is a threefold level. With it, the edge there is fourfold, counting spins, and a twofold level lies 27 meV lower, which is the split-off energy.", "Without the coupling, the conduction edge isn't a threefold level that lies clear of the other bands, so it gets no split-off energy.", "The remaining notes are on the crystal's structure and ground state.", "The crystal lies 168 meV per atom above another structure of this formula, a measured one (COD 9012082) in space group P3_221.", "In r²SCAN+rVV10, a gap as narrow as this crystal's is often half the real one, or less."]}, "run_times": {"this_property": ["r²SCAN single point, 2 runs (12 atoms): 9 s (32 k-points) and 9 s (5×5×5 k-mesh) on 4 vCPUs (AMD EPYC).", "r²SCAN single point with band energies, 4 runs (12 atoms, 54 k-points): from 9 s (bands at 2 k-points) to 22 s (bands at 36 k-points) on 4 vCPUs (AMD EPYC), summing to 56 s.", "r²SCAN+SOC single point with band energies (12 atoms, 54 k-points, with a search for the band edges over many further k-points): 10 s on 16 vCPUs (AMD EPYC).", "Together these used 7.6 vCPU-minutes."]}}